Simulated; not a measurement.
{"formula": "Mo2(PO4)3", "space_group": "P-1", "property": "electric field gradients and quadrupole couplings", "method": {"name": "r²SCAN+U (U = 2.7 eV on Mo)", "program": "dft", "known_error": "In our tests on 74 crystals, none a known magnet or with a U, 83 quadrupole couplings lay typically 10% from the measured ones, but small ones can be far off, and in four salts with nearly degenerate d orbitals Fe's Mössbauer splittings were mostly 1.6 to 3 times too large."}, "notes": ["The gradients are for atoms at rest. Vzz is the tensor's principal value of largest size. A coupling is the size of eQVzz/h, for the isotope's tabulated quadrupole moment Q (Stone, IAEA, INDC(NDS)-0833, 2021). A site's number counts its element's sites in the structure's order.", "The gradients are those of the magnetic state, whose order, uneven filling of the orbitals or slight distortion can give a site a gradient or an asymmetry that the structure's symmetry forbids. Where it makes a site's atoms differ, the largest is given. An NQR line leaves out the hyperfine field of that order, which would split it.", "The remaining notes are on the crystal's structure and ground state.", "The gap in r²SCAN+U may be too narrow, but a U on Mo or W can also open a gap in a crystal that is really a metal.", "r²SCAN+U can choose the wrong magnetic order, or give one to a crystal that really has none."], "caution": "The crystal's structure or ground state is in some doubt; see the notes after the results.", "structure": {"cell": {"a": 8.53, "b": 8.566, "c": 8.85, "alpha": 61.55, "beta": 61.86, "gamma": 60.67}, "sites": [["Mo", "2i", 0.1365, 0.1418, 0.0763], ["Mo", "2i", 0.361, 0.3588, 0.431], ["P", "2i", 0.0347, 0.7493, 0.2507], ["P", "2i", 0.2453, 0.539, 0.7455], ["P", "2i", 0.471, 0.0254, 0.2499], ["O", "2i", 0, 0.8094, 0.0685], ["O", "2i", 0.0812, 0.9071, 0.2379], ["O", "2i", 0.0971, 0.7311, 0.7657], ["O", "2i", 0.151, 0.2547, 0.5983], ["O", "2i", 0.1936, 0.5623, 0.2667], ["O", "2i", 0.1893, 0.3806, 0.9137], ["O", "2i", 0.248, 0.5297, 0.5759], ["O", "2i", 0.2848, 0.0965, 0.2054], ["O", "2i", 0.3669, 0.9913, 0.9249], ["O", "2i", 0.4368, 0.5284, 0.7296], ["O", "2i", 0.462, 0.1769, 0.3], ["O", "2i", 0.476, 0.84, 0.401]], "relaxed_in": "r²SCAN+U (U = 2.7 eV on Mo)", "starting_structure": "a calculated one from the Materials Project"}, "values": {"sites": {"Mo1": {"Vzz_1e21_V_per_m2": 8.3, "asymmetry": 0.33, "isotope": "95Mo", "quadrupole_coupling_size_MHz": 4.41, "highest_NQR_line_MHz": 1.3}, "Mo2": {"Vzz_1e21_V_per_m2": -12.9, "asymmetry": 0.08, "isotope": "95Mo", "quadrupole_coupling_size_MHz": 6.89, "highest_NQR_line_MHz": 2.06}, "P1": {"Vzz_1e21_V_per_m2": 3.45, "asymmetry": 0.54}, "P2": {"Vzz_1e21_V_per_m2": 1.12, "asymmetry": 0.11}, "P3": {"Vzz_1e21_V_per_m2": 3.2, "asymmetry": 0.36}, "O1": {"Vzz_1e21_V_per_m2": 9.38, "asymmetry": 0.07, "Vzz_axis": "towards a neighbouring P", "isotope": "17O", "quadrupole_coupling_size_MHz": 5.81, "highest_NQR_line_MHz": 1.74}, "O2": {"Vzz_1e21_V_per_m2": 10.5, "asymmetry": 0.45, "Vzz_axis": "towards a neighbouring P", "isotope": "17O", "quadrupole_coupling_size_MHz": 6.5, "highest_NQR_line_MHz": 1.88}, "O3": {"Vzz_1e21_V_per_m2": 10.1, "asymmetry": 0.18, "Vzz_axis": "towards a neighbouring P", "isotope": "17O", "quadrupole_coupling_size_MHz": 6.28, "highest_NQR_line_MHz": 1.87}, "O4": {"Vzz_1e21_V_per_m2": 10.5, "asymmetry": 0.22, "Vzz_axis": "towards a neighbouring P", "isotope": "17O", "quadrupole_coupling_size_MHz": 6.49, "highest_NQR_line_MHz": 1.93}, "O5": {"Vzz_1e21_V_per_m2": 10.2, "asymmetry": 0.25, "Vzz_axis": "towards a neighbouring P", "isotope": "17O", "quadrupole_coupling_size_MHz": 6.31, "highest_NQR_line_MHz": 1.87}, "O6": {"Vzz_1e21_V_per_m2": 11.1, "asymmetry": 0.13, "Vzz_axis": "towards a neighbouring P", "isotope": "17O", "quadrupole_coupling_size_MHz": 6.85, "highest_NQR_line_MHz": 2.05}, "O7": {"Vzz_1e21_V_per_m2": 10.0, "asymmetry": 0.08, "Vzz_axis": "towards a neighbouring P", "isotope": "17O", "quadrupole_coupling_size_MHz": 6.2, "highest_NQR_line_MHz": 1.86}, "O8": {"Vzz_1e21_V_per_m2": 9.14, "asymmetry": 0.07, "Vzz_axis": "towards a neighbouring P", "isotope": "17O", "quadrupole_coupling_size_MHz": 5.66, "highest_NQR_line_MHz": 1.7}, "O9": {"Vzz_1e21_V_per_m2": 10.6, "asymmetry": 0.16, "Vzz_axis": "towards a neighbouring P", "isotope": "17O", "quadrupole_coupling_size_MHz": 6.59, "highest_NQR_line_MHz": 1.96}, "O10": {"Vzz_1e21_V_per_m2": 9.89, "asymmetry": 0.18, "Vzz_axis": "towards a neighbouring P", "isotope": "17O", "quadrupole_coupling_size_MHz": 6.12, "highest_NQR_line_MHz": 1.82}, "O11": {"Vzz_1e21_V_per_m2": 10.6, "asymmetry": 0.31, "Vzz_axis": "towards a neighbouring P", "isotope": "17O", "quadrupole_coupling_size_MHz": 6.54, "highest_NQR_line_MHz": 1.93}, "O12": {"Vzz_1e21_V_per_m2": 10.1, "asymmetry": 0.27, "Vzz_axis": "towards a neighbouring P", "isotope": "17O", "quadrupole_coupling_size_MHz": 6.23, "highest_NQR_line_MHz": 1.84}}}, "ground_state": {"method": "r²SCAN+U", "program": "dft", "energy_above_hull_meV_per_atom": 14, "magnetic_order": "antiferromagnetic"}, "notes_on_the_results": {"notes": ["By Löwdin's projections, O11's p orbital along the axis of Vzz holds 1.54 electrons, and the two across it 1.77 each on average; O6's p orbital along the axis of Vzz holds 1.53 electrons, and the two across it 1.78 each on average; O9's p orbital along the axis of Vzz holds 1.53 electrons, and the two across it 1.78 each on average. These counts move charge from anions to cations, so they compare only between sites with like neighbours, and to about 0.03 electron. In our tests such counts followed large changes of a gradient, but not always those of about 10%.", "The remaining notes are on the crystal's structure and ground state.", "Another structure of this formula, one from the Materials Project in space group P2_1/c, lies 14 meV per atom below the crystal.", "The electrons with a U may settle in several states, and this is the lowest that a search found in this cell."]}, "run_times": {"this_property": ["r²SCAN+U single point with electric field gradients (34 atoms, 120 k-points, spin-polarised): 4.0 min on 16 vCPUs (Intel Xeon).", "r²SCAN+U single point (34 atoms, 120 k-points, spin-polarised): 4.4 min on 16 vCPUs (Intel Xeon).", "Together these used 2.3 vCPU-hours."]}}